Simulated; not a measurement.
{"step": "Co(acac)2* → Co(acac)* + acac*", "covered_by": "Co*, 9 in the cell, or 6.1 a nm²", "abbreviations": {"acac": "acetylacetonate, C5H7O2"}, "face": "CoSi₂(111)", "about": "Part of a network of reactions for the thermal atomic layer deposition of CoSi2 on itself. The slab was cut from the crystal at rev-vdW-DF2's lattice (a = 5.349 Å), and is 10.7 Å thick, with its lowest 50% of atoms held and Si outermost. In rev-vdW-DF2 it had the lowest surface energy of 18 endings of 9 low-index faces that aren't polar, each in its smallest cell, at chemical potentials midway between those of the film's equilibria with its two neighbouring solids. In rev-vdW-DF2's tests of this slab with Cl, CO and an adatom, a finer k-mesh than the energies' moved an energy of adsorption by up to 0.02 eV (1.6%), a wider cell (where the site was the same) by 0.01 eV (1.2%), and more held layers by 0.09 eV (7.5%), where the percentages are of those energies' mean size.", "method": "Plane-wave PAW DFT in our DFT code. rev-vdW-DF2 made the structures and vibrations, from starts that learned potentials proposed, and r²SCAN+rVV10, optB88-vdW and RPBE are single points on those structures. optB88-vdW is close kin to rev-vdW-DF2, so their agreement shows little. RPBE has no dispersion, so it binds large fragments too weakly, to the slab and to each other. A star marks what is adsorbed. Energies are electronic, with no zero-point energy unless they say so. PET-MAD ran with D3 dispersion. The slab is Co48Si96, with its lowest 72 atoms held, in a cell of 1.49 nm² by 30 Å, with a dipole correction. Its k-mesh is 2×2 shifted for structures and 3×3 shifted for energies, which are extrapolated from a Gaussian smearing of 0.2 eV. Each energy had a search for lower electronic states. rev-vdW-DF2's also tested for a magnet, and the other methods have spin only where it found one. But r²SCAN+rVV10, which favours magnets, was tried with spin on this layer in any case. In a bond or a structure the slab's atoms are marked (s) and the layer's (l), and z is from the slab's highest atom under the layer alone. Atoms count as bonded within 1.22 times the sum of their covalent radii plus 0.1 Å, and hollows of different stacking aren't told apart. Wavenumbers are with the slab held still, so by the reduced mass the stretch of a bond to one of its atoms is too low, by up to about half where that atom is much the lighter. The layer is held still too, so the stretch of a heavy atom's bond to one of its light atoms can be several times too low. The layer serves as the surface. Its atoms stay near their places in the lowest arrangement found in which all touch the slab, and none of the slab's moves by over about 1.8 Å. Each energy is taken against that layer alone. Whatever the equation names is added to the whole layer. Whether such a layer would form, or last at a process's temperature, isn't tested here. Each reactant and product is at its lowest found, in a cell of its own with the whole layer.", "the_layer_alone_in_rev-vdW-DF2": {"copies_by_their_bonds": {"Co to 3 Co and 4 Si": 9}}, "search": "The learned potential PET-MAD began 32 scans, and refined the lowest. DFT tried 2 of its lowest paths, and a lower one may exist. Moves between sites are taken to be faster than the step.", "known_errors": ["Against 15 barriers of small molecules on Ru, Rh, Ir and NiAl, derived from measurements (three are those of functionals that match molecular beams, one of them RPBE), the mean absolute error was 0.41 eV (46% of the mean size) in rev-vdW-DF2, 0.50 (55%) in r²SCAN+rVV10, 0.35 (39%) in optB88-vdW and 0.16 (18%) in RPBE. On average rev-vdW-DF2 put the 7 from the gas 0.56 eV (77%) too low, the 5 splittings on the surface 0.29 eV (31%) too low and the 3 recombinations 0.28 eV (22%) too high. In rev-vdW-DF2, 29 differences between them of over 0.2 eV (0.87 on average) were 58% off, and 86% had the right sign. So rev-vdW-DF2 missed our pass mark (0.2 eV and 25%, with differences under 50% off and 85% right in sign). RPBE met it. Trends between faces are barely tested. No measured case had a halogen, a precursor or a large ligand, or was on Mo or a silicide.", "In all 26 whole reactions that were checked against tabulated enthalpies (of metal halides, carbonyls and RuO₄), all four methods put the way from the gaseous precursor to the film too far uphill, by a mean 1.6 to 1.9 eV a molecule (47% to 57% of the mean size). Their spread doesn't show this error, and how it's shared among the steps is unknown.", "That check is of clean faces. Among spectators only two values were checked, water's binding among O on Ru and CO's barrier to burning among O on Rh (with 0.44 of a layer, against the measured 0.5), and the mean absolute error was 0.18 eV (20% of the mean size) in rev-vdW-DF2, 0.33 (37%) in r²SCAN+rVV10, 0.18 (21%) in optB88-vdW and 0.27 (30%) in RPBE. These are too few for a pass.", "A lower arrangement may exist. A fragment that is no step's reactant has seldom had such a start.", "Of 161 random states and tops on covered faces, a search twice as long from another seed found one lower by over 0.1 eV for 29 (18%), by 1.12 eV at most, and only a higher one for 25. It found one for 1 of the 2 that had none.", "In 14 random cases with no spin in the narrower cells, VASP's r²SCAN+rVV10 gave the saddles' heights over their two ends within 0.008 eV of this program's on average (1.0% of their mean size), and 0.04 eV at worst."], "outcome": "The top is a saddle that was converged on DFT's forces, with a negative curvature along its mode. DFT relaxations from its two sides gave the structures before and after it. Those could stop at 0.05 eV/Å, so either may be a shelf and no true minimum.", "top_above_the_reactants_eV": {"covered": {"rev-vdW-DF2": 0.88, "r²SCAN+rVV10": 0.56, "optB88-vdW": 0.89, "RPBE": 0.63, "range": "0.33 eV, 45% of their mean size (0.33 eV without RPBE)"}, "clean": {"r²SCAN+rVV10": 0.54, "optB88-vdW": 0.65, "RPBE": 0.35}}, "top_above_the_free_molecule_eV": {"covered": {"rev-vdW-DF2": -2.33, "r²SCAN+rVV10": -2.82, "optB88-vdW": -2.42, "RPBE": 0.29, "range": "3.11 eV, 158% of their mean size (0.49 eV without RPBE)", "signs": "differ, but only by RPBE's"}, "clean": {"r²SCAN+rVV10": -1.63, "optB88-vdW": -1.34, "RPBE": 1.03}}, "rise_of_the_top_from_the_clean_face_eV": {"r²SCAN+rVV10": -1.19, "optB88-vdW": -1.08, "RPBE": -0.74, "signs": "agree"}, "rates": {"about": "By transition-state theory, at kT/h over the highest in free energy of the top and the two sides, with no tunnelling, diffusion or count of equivalent paths. Where two fragments meet, a constant is per site, and is to be multiplied by both coverages. The adsorbate's atoms vibrate harmonically on a rigid slab, with imaginary modes and those under 50 cm⁻¹ raised to that, which understates the entropy of what is loosely bound. They leave out the layer's own vibrations and the entropy of its arrangements. The products apart have no energy here, so no rise to them is counted.", "°C": [200, 300, 400], "forward": {"rev-vdW-DF2_zero_point_change_to_the_top_eV": -0.09, "rev-vdW-DF2_prefactor_over_the_top_at_300_°C_per_s": "6.5e+13", "log10_rate_constant_per_s": {"rev-vdW-DF2": [5.2, 6.8, 7.9], "r²SCAN+rVV10": [8.6, 9.6, 10.3], "optB88-vdW": [5.1, 6.7, 7.9], "RPBE": [7.9, 9.0, 9.8], "range": [3.5, 2.9, 2.4], "range_without_RPBE": [3.5, 2.9, 2.4]}}, "from_the_gas": {"about": "Of an ideal gas that is trapped at every collision, and then either leaves or takes this step, on 15 sites a nm².", "collisions_per_site_and_s_at_10_Pa": [5000.0, 4600.0, 4200.0], "log10_chance_per_collision": {"rev-vdW-DF2": [0.0, 0.0, 0.0], "r²SCAN+rVV10": [0.0, 0.0, 0.0], "optB88-vdW": [0.0, 0.0, 0.0], "RPBE": [-9.3, -8.8, -8.3], "range": [9.3, 8.8, 8.3], "range_without_RPBE": [0.0, 0.0, 0.0]}}}, "in_rev-vdW-DF2": {"apart": {"Co(acac)2*": "Co to 2 Co and 1 Si; C to 1 Co (×2); O to 1 Co (×2)"}, "along_the_path": {"before": {"eV_against_the_top_on_the_structures_mesh": -0.21, "parting_Co1–O7_Å": 1.99, "bonded": "Co to 1 Co and 1 Si; C to 1 Co (×3); O to 1 Co (×2)"}, "top": {"eV_against_the_top_on_the_structures_mesh": 0.0, "parting_Co1–O7_Å": 2.12, "bonded": "Co to 1 Co and 1 Si; O to 1 Co (×2); C to 1 Co (×2)"}, "after": {"eV_against_the_top_on_the_structures_mesh": -0.42, "parting_Co1–O7_Å": 3.05, "bonded": "Co to 3 Co and 3 Si; O to 1 Co (×2); C to 1 Co (×2)"}}, "at_the_top": {"bonds_to_the_slab_Å": {"Co1–Co(l)": [2.29], "Co1–Si(s)": [2.46], "O7–Co(l)": [1.95], "C8–Co(l)": [2.13], "O15–Co(l)": [1.91], "C22–Co(l)": [2.15]}, "own_bonds_Å": {"C2–C6": 1.51, "Co1–O7": 2.12, "C6–O7": 1.32, "C6–C8": 1.43, "C8–C10": 1.43, "C10–C11": 1.51, "C10–O15": 1.28, "C16–C20": 1.51, "Co1–O21": 2.0, "C20–O21": 1.27, "C20–C22": 1.44, "C22–C24": 1.44, "C24–C25": 1.5, "Co1–O29": 1.94, "C24–O29": 1.27}, "bader_charge_e": -0.63, "bader_charges_e": {"Co1": 0.84, "C2": 0.02, "C6": 0.65, "O7": -1.14, "C8": -0.14, "C10": 0.78, "C11": 0.0, "O15": -1.13, "C16": 0.01, "C20": 0.79, "O21": -1.13, "C22": -0.17, "C24": 0.79, "C25": -0.01, "O29": -1.12}, "work_function_eV": {"the_layer_alone": 4.77, "with_it": 4.04}, "moment_of_the_cell_μB": 3.65, "wavenumbers_cm-1": "48i 56 59 74 82 88 96 99 107 125 135 137 151 152 181 191 206 225 238 244 253 263 284 300 313 358 381 387 428 475 480 500 549 554 583 612 654 783 804 874 888 892 906 964 970 972 989 991 998 998 1001 1138 1153 1203 1224 1299 1310 1334 1339 1344 1374 1380 1381 1402 1404 1407 1412 1421 1427 1437 1447 1453 1499 2692 2919 2920 2937 2948 2975 2976 2995 3027 3032 3040 3048 3052 3053", "structure_Å": "Co1 0.00 0.00 1.85; C2 -1.09 -4.15 2.70; H3 -0.72 -3.99 3.73; H4 -0.22 -4.36 2.07; H5 -1.77 -5.02 2.69; C6 -1.78 -2.88 2.25; O7 -0.97 -1.87 2.00; C8 -3.19 -2.75 2.43; H9 -3.68 -3.62 2.90; C10 -3.95 -1.54 2.46; C11 -5.38 -1.58 2.94; H12 -5.77 -2.60 3.03; H13 -5.43 -1.07 3.92; H14 -6.00 -1.00 2.24; O15 -3.47 -0.39 2.16; C16 3.70 -1.35 3.41; H17 3.54 -2.37 3.04; H18 3.64 -1.38 4.51; H19 4.69 -1.00 3.10; C20 2.60 -0.45 2.90; O21 1.41 -0.88 2.96; C22 2.93 0.89 2.47; H23 3.95 1.22 2.69; C24 1.93 1.92 2.55; C25 2.38 3.32 2.87; H26 1.55 4.03 2.73; H27 2.75 3.38 3.90; H28 3.25 3.61 2.23; O29 0.68 1.73 2.41; Si(s) -1.20 0.41 -0.27; Co(l) -0.19 -1.62 0.23; Co(l) -3.35 -3.36 0.39; Co(l) -3.36 0.28 0.37; Co(l) 3.14 0.40 0.39"}}, "notes": ["Each method takes the free molecule at its own lowest spin, with 1 unpaired electron in rev-vdW-DF2, but 3 in r²SCAN+rVV10. On the surface they all began from rev-vdW-DF2's spin, so one that favours another may bind it too weakly, by up to several tenths of an eV."], "doubts": ["Some of these results are doubtful; see the notes after them."], "notes_on_the_results": {"doubts": ["Co(acac)2* has a moment in r²SCAN+rVV10 that differs from rev-vdW-DF2's by over 2 μB, so that energy may include the slab's own magnetism.", "The top has a moment in r²SCAN+rVV10 that differs from rev-vdW-DF2's by over 2 μB, so that energy may include the slab's own magnetism.", "The layer alone has a moment in r²SCAN+rVV10 that differs from rev-vdW-DF2's by over 2 μB, so that energy may include the slab's own magnetism."]}, "run_times": ["a search for a fragment's layers with the learned potential PET-MAD (179 atoms): 6,278 s on 16 vCPUs (AMD EPYC).", "anneals by molecular dynamics, and relaxations with a learned potential, and not DFT (153 atoms): 101 s on one shared H100.", "relaxations with a learned potential, and not DFT (153 atoms): 1 s on one shared H100.", "rev-vdW-DF2 relaxation of a slab in our DFT code, 4 runs (153 atoms): 255 to 503 s each on 16 vCPUs (AMD EPYC, Intel Xeon).", "rev-vdW-DF2 single point on a slab in our DFT code, with a search for lower electronic states, 3 runs (153 atoms): 82 to 1,539 s each on 16 vCPUs (AMD EPYC, Intel Xeon).", "a search for a fragment's poses with the learned potential PET-MAD (182 atoms): 4,289 s on 16 vCPUs (AMD EPYC).", "a search for a step's saddles with the learned potential PET-MAD (182 atoms): 9,474 s on 16 vCPUs (Intel Xeon).", "rev-vdW-DF2 search for a saddle and its ends in our DFT code, with the learned potential PET-MAD choosing the steps (182 atoms): 21,944 s on 16 vCPUs (Intel Xeon).", "r²SCAN+rVV10 single point on a slab in our DFT code, with a search for lower electronic states (153 atoms): 297 s on 16 vCPUs (AMD EPYC).", "optB88-vdW single point on a slab in our DFT code, with a search for lower electronic states (153 atoms): 361 s on 16 vCPUs (Intel Xeon).", "RPBE single point on a slab in our DFT code, with a search for lower electronic states (153 atoms): 279 s on 16 vCPUs (Intel Xeon).", "r²SCAN+rVV10 single point on a slab in our DFT code, with a search for lower electronic states, 2 runs (153 to 182 atoms): 686 to 3,467 s each on 32 vCPUs (AMD EPYC, Intel Xeon).", "rev-vdW-DF2 single point on a slab in our DFT code, with a search for lower electronic states (182 atoms): 1,705 s on 32 vCPUs (Intel Xeon).", "optB88-vdW single point on a slab in our DFT code, with a search for lower electronic states (182 atoms): 906 s on 32 vCPUs (Intel Xeon).", "RPBE single point on a slab in our DFT code, with a search for lower electronic states (182 atoms): 709 s on 32 vCPUs (Intel Xeon).", "rev-vdW-DF2 force constants of an adsorbate by finite differences in our DFT code, 5 runs (182 atoms): 1,768 to 2,732 s each on 16 vCPUs (AMD EPYC, Intel Xeon)."]}